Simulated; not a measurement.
{"formula": "ZrMn6Sn4Ge2", "space_group": "P6/mmm", "property": "altermagnetism and spin splitting", "method": {"name": "r²SCAN", "program": "dft", "known_error": "Its classing of a given order agreed with a second analysis for all 137 antiferromagnets in our tests, so it is as sure as the calculated order and structure."}, "notes": ["The values leave out spin–orbit coupling.", "The remaining notes are on the crystal's structure and ground state.", "r²SCAN puts grey tin, the reference for Sn, about 0.1 eV per atom too far below white tin, the metal (against the real difference in Mehl et al., arXiv:2010.07168). So a metal's formation energy can be about 0.1 eV too high for each Sn atom, as our fit to measured intermetallics also finds, with a wide scatter. That changes its energy above the hull only where elemental Sn is a competing phase.", "r²SCAN can give a metal moments that are too large, or that the real one lacks, and can choose the wrong order.", "r²SCAN's large moments on Mn made several metals' volumes over 5% too large in our tests."], "structure": {"cell": {"a": 5.432, "c": 8.771}, "sites": [["Zr", "1a", 0, 0, 0], ["Mn", "6i", 0.5, 0, 0.2287], ["Sn", "2d", "1/3", "2/3", 0.5], ["Sn", "2e", 0, 0, 0.3309], ["Ge", "2c", "1/3", "2/3", 0]], "relaxed_in": "r²SCAN", "starting_structure": "a guess, made by putting other elements into another crystal's structure, and relaxing or resizing it with learned potentials"}, "values": {"is_altermagnet": false, "largest_spin_moment_within_a_sphere_μB": 3.32}, "ground_state": {"method": "r²SCAN", "program": "dft", "energy_above_hull_meV_per_atom": 34, "magnetic_order": "antiferromagnetic"}, "notes_on_the_results": {"notes": ["In the calculated order, spins are parallel out to 2.72 Å, and opposed in all of the Mn–Mn pairs at 4.01 Å and in none at 4.70 Å. The real crystal's pattern can be another.", "It isn't an altermagnet, since a translation takes one spin's atoms to the other's, which makes the two spins' bands the same at every k-point. None of the orders that were searched is one."]}}